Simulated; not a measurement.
{"formula": "Ag3CuIn4Te8", "space_group": "P-4", "property": "Seebeck coefficient against doping and temperature", "of": {"carriers": "holes"}, "method": {"name": "Boltzmann equation at a constant relaxation time, on HSE06's bands with spin–orbit coupling, as our own script fitted them to its levels and r²SCAN's", "program": "The DFT code and BoltzTraP2 26.3.1", "known_error": "In our tests on 16 doped crystals with gaps under 1 eV in r²SCAN, it missed 66 measured coefficients by 20 μV/K in the median, and nine in ten by under 70. Our checks add no k-points between the lines that a note describes, so a value can occasionally be off by several times what they show, above all where many bands cross near an edge, as in a supercell."}, "notes": ["Each mass is that of one parabolic band with as many holes and the same conductivity or Seebeck coefficient. Those are of the holes alone, and count the undoped crystal's own among them.", "The values without an axis are for grains of all orientations side by side.", "While one sign of carrier conducts, the coefficient depends on how the relaxation time changes with energy, and not on its length. The second set of values has scattering in proportion to the density of states, which in doped crystals missed measurements by more, nearly always falling short, and sometimes had the wrong sign.", "The highest power factor is sought among the dopings of 10¹⁷ to 10²¹ per cm³ that give the coefficient the carriers' own sign, and leave the Fermi level within 0.5 eV of the gap.", "Doping only moves the Fermi level in the static crystal's bands, which is crude at 10²¹ per cm³. Phonon drag and polarons are left out, and whether the crystal can be so doped or so heated isn't calculated.", "The remaining notes are on the crystal's structure and ground state.", "The ground state's two gaps alone don't show whether spin–orbit coupling has inverted the bands.", "r²SCAN+rVV10 puts Cu's and Ag's filled d levels too high, so such a compound's gap is typically 0.6 to 1.1 eV too narrow, and can close.", "With spin–orbit coupling a gap in r²SCAN+rVV10 is usually too narrow, unless the bands are inverted, so it needn't be nearer the real one than the gap without."], "caution": "Some of these results are doubtful; see the notes after them.", "values": {"net_doping_per_cm3": [1e+18, 1e+19, 1e+20, 1e+21], "seebeck_coefficient_microvolt_per_K": {"300 K": [450, 257, 94, 28], "600 K": [541, 345, 162, 59], "900 K": [506, 401, 214, 84]}, "seebeck_coefficient_with_scattering_by_density_of_states_microvolt_per_K": {"300 K": [391, 205, 57, 9], "600 K": [478, 287, 108, 18], "900 K": [-198, 317, 150, 27]}, "seebeck_coefficient_by_axis_microvolt_per_K": {"a": {"300 K": [451, 257, 93, 30], "600 K": [542, 346, 163, 59], "900 K": [508, 404, 217, 84]}, "c": {"300 K": [448, 256, 95, 22], "600 K": [540, 344, 160, 59], "900 K": [502, 396, 208, 85]}}, "conductivity_over_relaxation_time_1e18_per_ohm_m_s": {"300 K": [0.059, 0.59, 5.6, 34], "600 K": [0.055, 0.54, 5.1, 35], "900 K": [0.054, 0.49, 4.7, 35]}, "conductivity_over_relaxation_time_by_axis_1e18_per_ohm_m_s": {"a": {"300 K": [0.059, 0.59, 5.6, 39], "600 K": [0.055, 0.55, 5.2, 38], "900 K": [0.055, 0.5, 4.8, 37]}, "c": {"300 K": [0.058, 0.58, 5.5, 24], "600 K": [0.054, 0.53, 5.1, 29], "900 K": [0.052, 0.48, 4.5, 30]}}, "undoped_seebeck_coefficient_microvolt_per_K": {"600 K": -433, "900 K": -283}, "undoped_seebeck_coefficient_with_scattering_by_density_of_states_microvolt_per_K": {"600 K": -640, "900 K": -423}, "undoped_seebeck_coefficient_by_axis_microvolt_per_K": {"a": {"600 K": -434, "900 K": -283}, "c": {"600 K": -430, "900 K": -282}}, "undoped_conductivity_over_relaxation_time_1e18_per_ohm_m_s": {"600 K": 0.0017, "900 K": 0.036}, "undoped_conductivity_over_relaxation_time_by_axis_1e18_per_ohm_m_s": {"a": {"600 K": 0.0017, "900 K": 0.037}, "c": {"600 K": 0.0017, "900 K": 0.035}}, "undoped_carriers_of_each_sign_per_cm3": {"600 K": 5300000000000000.0, "900 K": 1.3e+17}, "fermi_level_below_the_valence_band_top_eV": {"300 K": [-0.06, 0.0, 0.11, 0.4], "600 K": [-0.19, -0.07, 0.08, 0.39], "900 K": [-0.34, -0.16, 0.04, 0.37]}, "conductivity_mass_in_electron_masses": {"300 K": [0.48, 0.48, 0.5, 0.83], "600 K": [0.52, 0.52, 0.55, 0.8], "900 K": [0.57, 0.57, 0.6, 0.82]}, "seebeck_mass_in_electron_masses": {"300 K": [0.71, 0.72, 0.72, 0.95], "600 K": [0.73, 0.73, 0.74, 1.0], "900 K": [0.76, 0.76, 0.78, 0.98]}, "highest_power_factor_over_relaxation_time_1e10_W_per_m_K2_s": {"300 K": 5.3, "600 K": 14, "900 K": 25}, "doping_at_that_power_factor_per_cm3": {"300 K": 5e+19, "600 K": 1e+20, "900 K": 4e+20}, "seebeck_coefficient_at_that_power_factor_microvolt_per_K": {"300 K": 136, "600 K": 141, "900 K": 128}, "gap_of_these_bands_eV": 0.77}, "structure": {"cell": {"a": 6.39, "c": 12.734}, "sites": [["Ag", "1a", 0, 0, 0], ["Ag", "2g", 0, 0.5, 0.2578], ["Cu", "1d", 0.5, 0.5, 0.5], ["In", "1b", 0, 0, 0.5], ["In", "1c", 0.5, 0.5, 0], ["In", "2g", 0, 0.5, 0.7464], ["Te", "4h", 0.2424, 0.2506, 0.1276], ["Te", "4h", 0.2641, 0.7336, 0.3834]], "relaxed_in": "r²SCAN+rVV10", "starting_structure": "a calculated one from the Materials Project"}, "ground_state": {"method": "r²SCAN+rVV10", "program": "dft", "energy_above_hull_meV_per_atom": 5, "magnetic_order": "none"}, "notes_on_the_results": {"notes": ["The bands are r²SCAN's, corrected by a fit to HSE06's own levels at 34 k-points. Near the edges the fit misses a point that is left out of it by about 3 meV, on average.", "The bands have a gap of 0.77 eV, against a gap of 0.34 eV in r²SCAN with spin–orbit coupling.", "The sums count the calculated bands' states within 1.2 eV of the band edges, with BoltzTraP2's limit on the Fermi function's argument (fd._FD_XMAX) set to 60. For the second set, our script finds the mean squared velocity at each energy in bins of 0.005 meV, on up to eight randomly shifted k-meshes.", "BoltzTraP2 interpolated the bands from 448 k-points that symmetry leaves distinct, and misses further points near the edges by about 1 meV. The crystal's lattice planes lie up to 12.7 Å apart, so each k-point near a band edge was put on a line of 16 across the zone, at right angles to those planes. As a check, the sums were repeated with lines of half as many, and with a Fourier series that is smoother from one line to the next, each time with other random shifts. That changes the given tables of Seebeck coefficients and conductivities by 5% or less, with a coefficient's size taken as at least 86 μV/K and at most 500.", "The undoped crystal's own electrons and holes change the coefficient by 10 μV/K or more up to 10¹⁸ per cm³ at 900 K, and the second set's often at heavier doping and lower temperature too. Those values hang on the gap, and on giving electrons and holes the same relaxation time.", "The undoped values hang on the gap, and the coefficient above all on the assumption that electrons and holes have the same relaxation time. At 600 K they hold only for a perfect crystal, since a real one's defects can outnumber so few carriers. At 300 K so few carriers cross the gap that they aren't given."]}, "run_times": {"this_property": ["r²SCAN single point, 2 runs (16 atoms): 14 s (16 k-points) and 37 s (64 k-points) on 4 vCPUs (AMD EPYC).", "r²SCAN single point with band energies (16 atoms, 64 k-points, bands at 54 k-points): 29 s on 16 vCPUs (AMD EPYC).", "r²SCAN single point with band energies (16 atoms, 64 k-points, bands at 3 k-points): 37 s on 4 vCPUs (AMD EPYC).", "r²SCAN+SOC single point with band energies, 8 runs (16 atoms, 75 k-points): from 41 s (bands at 5 k-points) to 2.1 min (bands at 9 k-points) on 16 vCPUs, summing to 9.3 min.", "Gaussian-process model of a hybrid's correction to the bands, 3 runs: 1 to 2 s each on 4 vCPUs (AMD EPYC), summing to 4 s.", "HSE06+SOC single point with band energies, 5 runs (16 atoms, 8 k-points, bands at 6 k-points, light settings): 1.7 to 3.4 min each on 32 vCPUs, summing to 13 min.", "r²SCAN+SOC single point with band energies, 6 runs (16 atoms, 75 k-points): from 2.5 min to 16 min (both of those: bands at 55 k-points) on 16 vCPUs (Intel Xeon), summing to 36 min.", "BoltzTraP2, band interpolation and Boltzmann transport, 3 runs (16 atoms, 18 bands): from 19 s to 23 s (both of those: 448 irreducible k-points) on 4 vCPUs (AMD EPYC), summing to 64 s.", "Together these used 19 vCPU-hours."]}}